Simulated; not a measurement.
{"formula": "Ac2SnI2", "space_group": "R-3m", "property": "effective masses", "method": {"name": "r²SCAN+rVV10 without spin–orbit coupling or phonons, as the bare bands' conductivity masses, averaged over each edge's carriers at 300 K", "program": "The DFT code and BoltzTraP2 26.3.1", "known_error": "In our tests against HSE06 with spin–orbit coupling, r²SCAN's mean masses were 8% off for the electrons of 12 semiconductors and 13% off for the holes of nine, which were mostly too light."}, "notes": ["A carrier's mass is the harmonic mean over directions.", "The distance to the next band is the least at one k-point, among the states within 0.1 eV of the edge.", "Spin–orbit coupling on its heavy atoms can change the masses markedly.", "Spin–orbit coupling splits a degenerate valence top, and can make the holes' density-of-states mass lighter.", "Coordinates of k are in the reciprocal axes of the conventional cell.", "The remaining notes are on the crystal's structure and ground state.", "With spin–orbit coupling a gap in r²SCAN+rVV10 is usually too narrow, so it needn't be nearer the real one than the gap without."], "caution": "The crystal's structure or ground state is in some doubt; see the notes after the results.", "structure": {"cell": {"a": 4.814, "c": 32.911}, "sites": [["Ac", "6c", 0, 0, 0.3891], ["Sn", "3a", 0, 0, 0], ["I", "6c", 0, 0, 0.2162]], "relaxed_in": "r²SCAN+rVV10", "starting_structure": "a calculated one from the Open Quantum Materials Database"}, "values": {"electron_mass_mₑ": 0.41, "electron_masses_by_direction_mₑ": {"in the ab plane": 0.28, "along c": 6.7}, "electron_density_of_states_mass_mₑ": 1.8, "effective_density_of_conduction_states_at_300_K_per_cm3": 5.8e+19, "conduction_bottom_at": "zone-boundary point k = (0, 0.5, 1)", "distance_to_the_next_conduction_band_eV": 1.57, "hole_mass_mₑ": 1.6, "hole_masses_by_direction_mₑ": {"in the ab plane": 1.1, "along c": 14}, "hole_density_of_states_mass_mₑ": 3.8, "effective_density_of_valence_states_at_300_K_per_cm3": 1.9e+20, "valence_top_at": "Γ", "distance_to_the_next_valence_band_eV": 0.0}, "ground_state": {"method": "r²SCAN+rVV10", "program": "dft", "energy_above_hull_meV_per_atom": 0, "magnetic_order": "none"}, "notes_on_the_results": {"notes": ["Two bands meet at the valence top, to within 5 meV.", "The remaining notes are on the crystal's structure and ground state.", "At its size, the gap in r²SCAN+rVV10 is typically 20 to 40% too narrow, by our tests, and can be under half the real one."]}, "run_times": {"this_property": ["r²SCAN+rVV10 single point with band energies (5 atoms, 121 k-points, bands at 42 k-points): 35 s on 4 vCPUs (Intel Xeon).", "r²SCAN+rVV10 single point with band energies, 5 runs (5 atoms, 121 k-points): from 17 s (bands at 215 k-points) to 28 s (bands at 254 k-points) on 16 vCPUs, summing to 1.8 min.", "BoltzTraP2, band interpolation and Boltzmann transport (5 atoms, 3 bands, 724 irreducible k-points): 29 s on 4 vCPUs (AMD EPYC).", "Together these used 33 vCPU-minutes."]}}